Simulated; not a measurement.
{"formula": "Cs3RbK4Br8", "space_group": "R-3m", "property": "Bader charges", "method": {"name": "r²SCAN+rVV10, with Bader's analysis of the density", "program": "our DFT code", "known_error": "In our tests on over 100 crystals, our DFT code's and VASP's mean charges of an element differed by 0.01 e in the median, and by about 0.3 e at most, in perchlorates, where our DFT code's match a calculation with all the electrons."}, "notes": ["A Bader charge is not an oxidation state: in a salt it's usually smaller, and in an alloy it also counts how the atoms share the space.", "Our own script averages the atoms' charges, and gives any maximum of the density on a bond between two like atoms of a non-metal or metalloid to those atoms.", "The remaining notes are on the crystal's structure and ground state.", "The gap of a halide in r²SCAN+rVV10 is typically 25 to 35% too narrow, by our tests."], "structure": {"cell": {"a": 9.607, "c": 23.957}, "sites": [["Cs", "9d", 0.5, 0, 0.5], ["Rb", "3b", 0, 0, 0.5], ["K", "3a", 0, 0, 0], ["K", "9e", 0.5, 0, 0], ["Br", "6c", 0, 0, 0.2597], ["Br", "18h", 0.1631, 0.8369, 0.591]], "relaxed_in": "r²SCAN+rVV10", "starting_structure": "a calculated one from the Alexandria database"}, "values": {"mean_charges_e": {"Cs": 0.82, "Rb": 0.84, "K": 0.84, "Br": -0.84}, "mean_basin_volumes_Å3": {"Cs": 39.8, "Rb": 30.6, "K": 22.6, "Br": 48.4}}, "ground_state": {"method": "r²SCAN+rVV10", "program": "our DFT code", "energy_above_hull_meV_per_atom": 27, "magnetic_order": "none"}, "run_times": {"this_property": ["Our DFT code, r²SCAN+rVV10 single point with Bader charges (16 atoms, 4×4×4 k-mesh): 35 s on 4 vCPUs (Intel Xeon)."]}}